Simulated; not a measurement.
{"formula": "VTe", "space_group": "P4/nmm", "property": "surface energy and band edges", "of": {"face": "(0 0 1)", "termination": "Te, with 2 V at 1.86 Å beneath it as cut"}, "method": {"name": "r²SCAN+rVV10 on a slab, with HSE06 for the band edges that are marked so", "program": "The DFT code, and the DFT code, with its own PAW data, for the crystal's HSE06 gap without symmetry, and for the change in its valence band's top from a run with symmetry", "known_error": "Magnets with a gap are untested, and on ten faces of other crystals ionisation energies were on average 0.8 eV too low in r²SCAN and 0.4 eV off in HSE06, and up to 1.7 and 1.1 too low."}, "notes": ["The slab was started in the crystal's magnetic order, and no other was tried at the face.", "Layers, chains or molecules can stay where the learned potential left them, with forces under the limit, so the outer atoms' moves are unsure.", "The moments are sizes, for each element's outermost atoms, however deep those lie. Each is within a sphere whose radius is about 0.4 of its atom's shortest bond, so a change in that bond at the face changes the value by that alone.", "The cut breaks no bond between nearest neighbours.", "The slab's atoms weren't shaken in DFT, so any distortion that orders the orbitals at the face may have been missed. In our tests with a U on six faces whose ions have a choice of orbitals, shaking lowered two surface energies, by 12 and 23%.", "The slab is bare and stoichiometric. A learned potential (PET-OMat) chose its cut and starting positions, from which r²SCAN+rVV10 relaxed it, with its middle held. A reconstruction may have been missed.", "The values leave out spin–orbit coupling.", "The remaining notes are on the crystal's structure and ground state.", "r²SCAN+rVV10 can choose the wrong magnetic order, or give one to a crystal that really has none."], "caution": "Some of these results are doubtful; see the notes after them.", "values": {"surface_energy_J_per_m2": 0.18, "cleavage_energy_meV_per_A2": 22.2, "ionisation_energy_eV": 4.63, "electron_affinity_eV": 4.43, "ionisation_energy_hse06_eV": 5.02, "electron_affinity_hse06_eV": 4.38, "gap_at_face_eV": 0.21, "tensile_surface_stress_averaged_over_directions_N_per_m": 0.0, "outer_atoms_move_out_from_slab_middle_A": {"Te": 0.0}, "moment_within_spheres_of_topmost_atoms_μB": {"V": 1.75}, "their_moment_within_spheres_in_the_crystal_μB": {"V": 1.75}}, "structure": {"origin_choice": 2, "cell": {"a": 3.893, "c": 6.714}, "sites": [["V", "2a", 0.75, 0.25, 0], ["Te", "2c", 0.25, 0.25, 0.2773]], "relaxed_in": "r²SCAN+rVV10", "starting_structure": "a calculated one from the Alexandria database", "slab": {"atoms": 24, "thickness_A": 20.1, "surface_cell": {"a": 5.47, "b": 5.54, "gamma": 90.0}}}, "ground_state": {"method": "r²SCAN+rVV10", "program": "dft", "energy_above_hull_meV_per_atom": 307, "magnetic_order": "antiferromagnetic"}, "notes_on_the_results": {"notes": ["The band edges in HSE06 rest on its gap for the crystal, of 0.64 eV. For the crystal, HSE06 was run without symmetry, from five starts, in each of which it was first converged with the atoms moved at random by about 0.03 Å in each coordinate. Four of them reached the state that is given. That state lies 6.1 meV per atom below the one that HSE06 reaches from the usual start, with symmetry, on the same structure. Another start ended 3.3 meV per atom above the given state, with a gap on the k-mesh that is 0.06 eV narrower. Further starts, or a larger cell, might reach a lower state. The structure wasn't relaxed in HSE06's state, and any distortion would change the gap. If that state has less symmetry than the structure, an edge may lie at only some of the k-points that the structure makes equivalent.", "In HSE06 the crystal and the slab may have their open shells in different states, so its band edges are less sure.", "The remaining notes are on the crystal's structure and ground state.", "The crystal's relaxation began in space group Pmmn with 4 atoms in the primitive cell, and ended within 0.03 Å of the higher symmetry of space group P4/nmm.", "The crystal lies 307 meV per atom above another structure of this formula, in space group P6_3/mmc.", "In its magnetic order, a distortion strains the crystal by up to 0.7%, which is averaged out in the structure that is given.", "Calculated moments can open a gap as narrow as this crystal's in one that is really a metal, as r²SCAN's do in TaSe₂, though a real gap may also be wider."]}, "run_times": {"this_property": ["The learned potential PET-OMat, first guess at the structure, which DFT may not use (8 atoms): 9 s on 4 vCPUs (Intel Xeon).", "The learned potential PET-OMat, screening and relaxations of candidate slabs (at most 96 atoms, 12 faces): 4.6 min on 16 vCPUs (AMD EPYC).", "r²SCAN+rVV10 relaxation in a fixed cell, 2 runs (20 k-points, spin-polarised, cell with vacuum, 2 steps): 13 s (16 atoms) and 22 s (24 atoms) on 16 vCPUs (AMD EPYC).", "r²SCAN+rVV10 single point, 3 runs (spin-polarised): from 8 s (8 atoms, 6×6×6 k-mesh) to 30 s (24 atoms, 36 k-points, cell with vacuum) on 16 vCPUs (AMD EPYC), summing to 52 s.", "r²SCAN+rVV10 single point (16 atoms, 9 k-points, spin-polarised, cell with vacuum): 19 s on 4 vCPUs (AMD EPYC).", "r²SCAN+rVV10 single point with band energies (24 atoms, 36 k-points, bands at 38 k-points, spin-polarised, cell with vacuum): 71 s on 16 vCPUs (AMD EPYC).", "r²SCAN+rVV10 single point with band energies, 2 runs (8 atoms, bands at 1 k-point, spin-polarised): 11 s (32 k-points) and 15 s (90 k-points) on 4 vCPUs (AMD EPYC).", "HSE06 single point with band energies, 2 runs (8 atoms, 32 k-points, spin-polarised): 26 s (bands at 3 k-points) and 28 s (bands at 5 k-points) on 16 vCPUs (AMD EPYC).", "PBEsol+U single point, 2 runs (8 atoms, 16 k-points, spin-polarised): 6 s each on 4 vCPUs (AMD EPYC).", "PBEsol+U search for the lowest filling of the orbitals (8 atoms, 16 k-points, spin-polarised, light settings): 20 s on 4 vCPUs (AMD EPYC).", "HSE06 single point (8 atoms, 32 k-points, spin-polarised): 2.9 min on 16 vCPUs (AMD EPYC).", "HSE06 single point (16 atoms, 9 k-points, spin-polarised, cell with vacuum): 68 s on 16 vCPUs (AMD EPYC).", "HSE06 single point with band energies (8 atoms, 32 k-points, spin-polarised, from the usual start, bands at 8 k-points): 29 s on 16 vCPUs (Intel Xeon).", "HSE06 search for a lower state (8 atoms, 32 k-points, spin-polarised, without symmetry, with all 5 starts and their SCFs on moved atoms, bands at 15 k-points): 29 min on 16 vCPUs (Intel Xeon).", "Together these used 11 vCPU-hours."]}}